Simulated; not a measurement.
{"formula": "CsCdAmTe3", "space_group": "Cmcm", "property": "electric field gradients and quadrupole couplings", "method": {"name": "r²SCAN+rVV10", "program": "dft", "known_error": "In our tests on 74 crystals, none a known magnet or with a U, 83 quadrupole couplings lay typically 10% from the measured ones, but small ones can be far off, and in four salts with nearly degenerate d orbitals Fe's Mössbauer splittings were mostly 1.6 to 3 times too large."}, "notes": ["The gradients are for atoms at rest. Vzz is the tensor's principal value of largest size. A coupling is the size of eQVzz/h, for the isotope's tabulated quadrupole moment Q (Stone, IAEA, INDC(NDS)-0833, 2021). A site's number counts its element's sites in the structure's order.", "Spin–orbit coupling is left out, which can move the gradients at and beside Am and Te. In our tests it moved some heavy elements' by next to nothing, and Bi's in Bi₂Se₃ by over half.", "The gradients are those of the magnetic state, whose order, uneven filling of the orbitals or slight distortion can give a site a gradient or an asymmetry that the structure's symmetry forbids. Where it makes a site's atoms differ, the largest is given. An NQR line leaves out the hyperfine field of that order, which would split it.", "The remaining notes are on the crystal's structure and ground state.", "Nearly all the compounds of Am from which the hull is built are copies of like elements' compounds, so a missing competing phase is likelier than usual.", "A partly filled 5f shell has several states in r²SCAN, and a calculation can end in one that is up to 0.1 eV per atom above the lowest, with another gap and another ranking of the magnetic orders. In our tests, r²SCAN's volumes for metals with moments on americium ran from 4 to 15% too large. In our tests against measurement, r²SCAN bound trivalent americium too weakly, by about 0.8 eV for each Am atom, and tetravalent by 0.4. So it can make americium divalent where it really isn't.", "The ground state's moments on americium are the spins alone, without the orbital moments that spin–orbit coupling brings. In trivalent americium, the usual kind, the orbital moment cancels the spin, so americium may really have no moment.", "DFT can miss strong correlation in the 5f bands of americium, so the real states at the Fermi level may be quite different.", "r²SCAN+rVV10 can give a metal moments that are too large, or that the real one lacks, and can choose the wrong order."], "caution": "Some of these results are doubtful; see the notes after them.", "values": {"sites": {"Cs": {"Vzz_1e21_V_per_m2": 2.55, "asymmetry": 0.16, "Vzz_axis": "along a", "isotope": "133Cs", "quadrupole_coupling_size_MHz": 0.211, "highest_NQR_line_MHz": 0.045}, "Cd": {"Vzz_1e21_V_per_m2": -4.77, "asymmetry": 0.23}, "Am": {"Vzz_1e21_V_per_m2": null}, "Te1": {"Vzz_1e21_V_per_m2": -16.5, "asymmetry": 0.84}, "Te2": {"Vzz_1e21_V_per_m2": 20.1, "asymmetry": 0.04}}}, "structure": {"cell": {"a": 4.573, "b": 16.602, "c": 11.96}, "sites": [["Cs", "4c", 0, 0.2528, 0.25], ["Cd", "4c", 0, 0.5397, 0.25], ["Am", "4a", 0, 0, 0], ["Te", "4c", 0, 0.9351, 0.25], ["Te", "8f", 0, 0.3734, 0.549]], "relaxed_in": "r²SCAN+rVV10", "starting_structure": "a guess, made by putting other elements into another crystal's structure, with its cell estimated from like compounds, by learned potentials and a fit to DFT's volumes"}, "ground_state": {"method": "r²SCAN+rVV10", "program": "dft", "energy_above_hull_meV_per_atom": 2, "magnetic_order": "ferromagnetic", "kind_of_order_is_decided_in_this_method": false}, "notes_on_the_results": {"notes": ["In 10²¹ V/m², Vzz comes out as +5.96 (asymmetry 0.06) at Am. That isn't given as a value, since the f shell may be partly filled, and this calculation can't be relied on for which of its orbitals are filled.", "At Cd, Te1 and Te2, a coarser mesh of k-points may change the gradient by up to a quarter, or by 0.04 × 10²¹ V/m² where it is small.", "Where the asymmetry is near 1, Vzz's sign and axis say little.", "The remaining notes are on the crystal's structure and ground state.", "The magnetic order is undecided, since the lowest states are too close to rank with confidence."]}, "run_times": {"this_property": ["r²SCAN+rVV10 single point with electric field gradients, 2 runs (12 atoms, spin-polarised): 63 s (270 k-points) and 2.9 min (432 k-points) on 16 vCPUs."]}}